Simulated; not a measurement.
{"subject": "GaAs with Zn on 3.7% of the Ga sites (8.1×10²⁰ cm⁻³)", "series": ["Dopants on 3.7% of the Ga sites of GaAs (8.1×10²⁰ cm⁻³)", "Zn on Ga in GaAs"], "host": {"name": "GaAs", "space_group": "F-43m", "conventional_vectors_ang": {"a": [5.668, 0.0, 0.0], "b": [0.0, 5.668, 0.0], "c": [0.0, 0.0, 5.668]}, "about": "Its lattice was relaxed beforehand in our DFT code, with r²SCAN.", "conduction_edge_at": "Γ", "valence_edge_at": "Γ"}, "cell": {"about": "One neutral dopant in a periodic cell with the undoped lattice, so the dopants form an ordered array, all of them substitutional, with no pairs, clusters or compensating defects. It doesn't show whether so much can be dissolved, or how much of it would be active in a real sample. In particular, one neutral dopant can't form a negative DX centre by taking another's electron.", "formula": "Ga26As27Zn", "nearest_dopants_apart_ang": 12.0, "vectors_ang": [[0.0, 8.502, 8.502], [8.502, 0.0, 8.502], [8.502, 8.502, 0.0]]}, "structure": {"method": "r²SCAN in VASP 6.6.1 (our patched build), on a k-mesh of 3×3×3, through Γ, with our own optimiser. PBEsol first relaxed 6 starts with no symmetry in a cell of 64 atoms: the dopant on its site, with its neighbours moved out or in, with a bond broken in either of two ways, and shaken. r²SCAN then relaxed the lowest few there, each with the symmetry that it nearly had, and the best once more with no symmetry and a bond stretched. The lowest, and up to three others that might be lower at this concentration, were then relaxed in this cell. A form with less symmetry is taken only if it's lower by about 0.03 eV. In r²SCAN, a dopant whose valence differs from the replaced atom's began with a moment, and unless one is given lost it, or was lower without it. A hybrid's own relaxation, which wasn't run, might trap a carrier that this leaves free.", "site": "Ga site, beside 4 As", "point_group": "-43m", "keeps_the_site's_symmetry": true, "dopant's_move_ang": 0.0, "bonds_ang": ["As 2.431", "As 2.431", "As 2.431", "As 2.431"], "the_replaced_atom's_bonds_ang": ["As 2.454", "As 2.454", "As 2.454", "As 2.454"], "atoms_near_the_dopant_ang": ["Zn 0.000 0.000 0.000", "As 1.403 -1.403 -1.403", "As -1.403 -1.403 1.403", "As 1.403 1.403 1.403", "As -1.403 1.403 -1.403", "Ga 2.823 2.823 0.023", "Ga -2.823 -2.823 0.023", "Ga 2.823 0.023 2.823", "Ga -0.023 -2.823 2.823", "Ga -2.823 0.023 -2.823", "Ga -0.023 2.823 -2.823", "Ga 0.023 2.823 2.823", "Ga -2.823 -0.023 2.823", "Ga -2.823 2.823 -0.023", "Ga 0.023 -2.823 -2.823", "Ga 2.823 -0.023 -2.823", "Ga 2.823 -2.823 -0.023"]}, "lattice_strain": {"method": "r²SCAN in VASP 6.6.1 (our patched build): the doped cell's stress, less the undoped cell's and corrected for the plane waves' cutoff and the forces left on its atoms, over the host's stiffness. This is the strain that would free the cell, to first order, averaged over the dopant's orientations. It includes the free carriers' own effect. The bands below are at the undoped lattice, and the gap's further change is the undoped host's under this strain, in r²SCAN.", "known_error": "Against measured lattices, for 17 dopants in Si, Ge, diamond, GaAs, GaSb and two oxides, the median error in the strain over the dopants' density was 0.25 Å³, or 9%, with every sign right, which passed our check. In those oxides, Nb's in SrTiO₃ was 1% too large, and Sn's in In₂O₃ 37% too small. It has no layered host.", "mean_linear_strain_percent": -0.045, "linear_strain_over_the_dopants'_density_ang3": -0.55, "gap's_further_change_eV": 0.011}, "bands": {"method": "Each method is a self-consistent run in VASP 6.6.1 (our patched build) on the structure above, with a Gaussian smearing of 0.08 eV and no spin–orbit coupling. Our own script unfolds its orbitals by projecting them on the host's Bloch states. A doped cell's band edge is where most of the weight of the host's edge state has gone, so the dopant's own states may lie in the gap beyond it. Where the dopant splits degenerate states, an edge or valley is the mean of those that fold onto one k-point of the cell. Changes are from the same cell with no dopant, and an edge's own shift is against the mean potential at the cores of the host's atoms beyond the dopant's neighbours. A share on an atom is that of the weight within all the atoms' spheres. Carriers count as free where over half of their orbital (or 35%, if that gives a whole number of them) lies on the host's few states nearest the edge, or nearly all on its nearest dozen, and the edge itself holds some. Two filled orbitals that share one such state evenly count as one. The plane waves reach 430 eV, with the PAW files As_GW, Ga_d_GW and Zn_GW. The undoped host's Fermi surface for that many carriers comes from fine k-meshes of its primitive cell, in the same method, at 0 K, and gives the rigid bands' values. The unfolded band's shift and slope at 4 pairs of k-points then give the values with the dopant, and those with the same carriers in a uniform background in its place. Those points lie away from the array's Bragg planes, on HSE06's surface for the nearest of 0.5, 1, 2 or 3 carriers in the cell. An ordered array also slows an orbital just by mixing in the host's states that it folds nearby, as a random alloy wouldn't. So the slope is divided by that which the same mixture of up to 14 of the nearest would have in the rigid bands. The Fermi level and the edges keep the array's repulsion between those states, except among nearly level ones, whose mean is taken. The optical mass is ne²/ε₀ωp², with ωp unscreened, so a measured plasma edge lies lower by about √ε∞. It has no enhancement by phonons. None of these functionals has the carriers' dynamical screening, which narrows a real doped crystal's gap, and only the hybrid has part of their exchange. The absorption edge is the lowest vertical transition that the carriers don't block, whether or not it's allowed, with no excitons or band tails. The band that holds no carriers is taken to shift as its edge does. The array folds host states near the valence edge onto each other, and the dopant's self-consistent potential mixes them. The scattering potential is the root-mean-square matrix element between those that first become nearly level, about 0.34 eV from the edge and 0.64 Å⁻¹ apart, times the cell's volume. Where a second band is nearly level at the same wavevector, the mean includes the element with it too, which may be zero by symmetry. In the Born approximation the rate of scattering between them goes as its square. It isn't a mobility, and says nothing of scattering between other states. It's left out where the dopant mixes them strongly with further levels.", "known_error": "The masses missed our check against measured plasma energies: for 10 pairs of host and dopant, HSE06's median error was 32%, and the meta-GGAs' 19 to 34%. In HSE06, Mo in In₂O₃ got no mass, and counts as a miss. P in Ge was within 1%, Sn in In₂O₃ about 10% too light, C in GaAs 45% too heavy, and Nb in SrTiO₃ 65% too light. Two labs' masses for Al in ZnO themselves differ by a factor of 1.8. The rise of the absorption edge, or of the Fermi level over the valence edge, missed our check: for 10 donors in oxides and GaN, HSE06's was always above the measured one, by a median of 0.24 eV, or 82%, and the meta-GGAs' by 0.23 to 0.29 eV. It had the right order in 39 of the 41 pairs of one lab's samples that differ by over 0.05 eV. The gap's narrowing by carriers missed our check: for Si in β-Ga₂O₃ and Zn in GaAs, HSE06 gave only about 12% of that inferred from measurements, and the meta-GGAs about 5%. In our tests on F in ZnO and Al in Si, a cutoff of 620 eV with finer grids moved the meta-GGAs' change of gap, Fermi level and mass by at most 1%. For Al in 54 atoms of Si, a finer k-mesh moved HSE06's by 3%, 1% and under 1%. The array's shape matters. For 147 dopants in two shapes of cell, scaled to one concentration, r²SCAN's change of gap differed by a median of 0.012 eV (28% of it), and for one in ten by over 0.04 eV, or more than its own size. Between two shapes of cell, for 120 donors and acceptors in r²SCAN, the dopant's effect on the Fermi level differed by a median of 0.006 eV (2% of its depth), and for one in ten by over 0.04 eV (9%). Its effect on the mass differed by under 4% of the mass for nine in ten. ", "HSE06, a screened hybrid": {"k_mesh": "2×2×2, through Γ", "spin": "It was run without spin.", "outcome": "Each dopant gives 1 free hole to the host's valence band, or 8.1×10²⁰ cm⁻³.", "undoped_gap_eV": 1.318, "gap_change_eV": -0.059, "conduction_edge": {"shift_eV": 0.063, "weight_kept_percent": 97, "on_the_dopant_percent": 0.4}, "valence_edge": {"shift_eV": 0.122, "weight_kept_percent": 97, "on_the_dopant_percent": 2.1}, "next_valleys": [{"band": "conduction", "at": "L", "from_the_edge_when_undoped_eV": 0.405, "change_eV": 0.004}], "free_holes": {"with_the_dopant": {"fermi_level_below_the_valence_edge_eV": 0.262, "fermi_level_below_the_conduction_edge_eV": 1.52, "absorption_edge's_rise_eV": 0.406, "optical_mass_in_electron_masses": 0.4, "unscreened_plasma_energy_eV": 1.67}, "undoped_in_a_uniform_background": {"gap_change_eV": -0.024, "fermi_level_below_the_valence_edge_eV": 0.264, "absorption_edge's_rise_eV": 0.442, "optical_mass_in_electron_masses": 0.399, "unscreened_plasma_energy_eV": 1.68}, "undoped_with_rigid_bands": {"fermi_level_below_the_valence_edge_eV": 0.255, "absorption_edge's_rise_eV": 0.458, "optical_mass_in_electron_masses": 0.402, "unscreened_plasma_energy_eV": 1.67, "states_at_the_fermi_level_per_eV_cm3": 5e+21}}, "band_at_the_fermi_surface": {"slope_over_the_undoped_band's": 1.0, "at_each_pair_of_k_points": [1.01, 1.0, 1.0, 1.0], "with_only_the_seven_nearest_put_down_to_the_array": 1.0, "with_the_array's_own_slowing": 0.98, "weight_kept_percent": 96, "on_the_dopant_percent": 2.4, "mostly_in_its_shell": "p", "on_the_replaced_atom_when_undoped_percent": 1.0}, "scattering_potential_for_holes_eV_ang3": 33.0}, "r²SCAN, a meta-GGA": {"k_mesh": "6×6×6, through Γ", "spin": "It was run without spin.", "outcome": "Each dopant gives 1 free hole to the host's valence band, or 8.1×10²⁰ cm⁻³.", "gap_change_eV": -0.031, "conduction_edge": {"shift_eV": 0.063, "weight_kept_percent": 97, "on_the_dopant_percent": 0.5}, "valence_edge": {"shift_eV": 0.094, "weight_kept_percent": 97, "on_the_dopant_percent": 2.5}, "next_valleys": [{"band": "conduction", "at": "L", "from_the_edge_when_undoped_eV": 0.41, "change_eV": 0.003}], "free_holes": {"with_the_dopant": {"fermi_level_below_the_valence_edge_eV": 0.248, "fermi_level_below_the_conduction_edge_eV": 1.143, "absorption_edge's_rise_eV": 0.422, "optical_mass_in_electron_masses": 0.411, "unscreened_plasma_energy_eV": 1.65}, "undoped_in_a_uniform_background": {"gap_change_eV": 0.007, "fermi_level_below_the_valence_edge_eV": 0.251, "absorption_edge's_rise_eV": 0.463, "optical_mass_in_electron_masses": 0.409, "unscreened_plasma_energy_eV": 1.66}, "undoped_with_rigid_bands": {"fermi_level_below_the_valence_edge_eV": 0.251, "absorption_edge's_rise_eV": 0.456, "optical_mass_in_electron_masses": 0.407, "unscreened_plasma_energy_eV": 1.66, "states_at_the_fermi_level_per_eV_cm3": 5.1e+21}, "rigid_bands'_change_with_spin_orbit_coupling": {"fermi_level's_depth_eV": 0.097, "optical_mass_percent": 24}}, "band_at_the_fermi_surface": {"slope_over_the_undoped_band's": 0.99, "at_each_pair_of_k_points": [0.99, 0.99, 0.99, 0.99], "with_only_the_seven_nearest_put_down_to_the_array": 0.98, "with_the_array's_own_slowing": 0.96, "weight_kept_percent": 95, "on_the_dopant_percent": 2.8, "mostly_in_its_shell": "p", "on_the_replaced_atom_when_undoped_percent": 1.0}, "scattering_potential_for_holes_eV_ang3": 34.0}, "TASK, a meta-GGA made for band gaps": {"k_mesh": "6×6×6, through Γ", "spin": "It was run without spin.", "outcome": "Each dopant gives 1 free hole to the host's valence band, or 8.1×10²⁰ cm⁻³.", "gap_change_eV": -0.039, "conduction_edge": {"shift_eV": 0.066, "weight_kept_percent": 96, "on_the_dopant_percent": 0.3}, "valence_edge": {"shift_eV": 0.106, "weight_kept_percent": 96, "on_the_dopant_percent": 2.6}, "next_valleys": [{"band": "conduction", "at": "L", "from_the_edge_when_undoped_eV": 0.337, "change_eV": 0.004}], "free_holes": {"with_the_dopant": {"fermi_level_below_the_valence_edge_eV": 0.259, "fermi_level_below_the_conduction_edge_eV": 1.763, "absorption_edge's_rise_eV": 0.413, "optical_mass_in_electron_masses": 0.404, "unscreened_plasma_energy_eV": 1.67}, "undoped_in_a_uniform_background": {"gap_change_eV": 0.009, "fermi_level_below_the_valence_edge_eV": 0.263, "absorption_edge's_rise_eV": 0.465, "optical_mass_in_electron_masses": 0.401, "unscreened_plasma_energy_eV": 1.67}, "undoped_with_rigid_bands": {"fermi_level_below_the_valence_edge_eV": 0.263, "absorption_edge's_rise_eV": 0.456, "optical_mass_in_electron_masses": 0.399, "unscreened_plasma_energy_eV": 1.68, "states_at_the_fermi_level_per_eV_cm3": 4.9e+21}}, "band_at_the_fermi_surface": {"slope_over_the_undoped_band's": 0.99, "at_each_pair_of_k_points": [0.98, 0.99, 0.99, 0.99], "with_only_the_seven_nearest_put_down_to_the_array": 0.98, "with_the_array's_own_slowing": 0.95, "weight_kept_percent": 95, "on_the_dopant_percent": 2.9, "mostly_in_its_shell": "p", "on_the_replaced_atom_when_undoped_percent": 1.0}, "scattering_potential_for_holes_eV_ang3": 34.0}, "LAK, a meta-GGA made for gaps and bonding": {"k_mesh": "6×6×6, through Γ", "spin": "It was run without spin.", "outcome": "Each dopant gives 1 free hole to the host's valence band, or 8.1×10²⁰ cm⁻³.", "gap_change_eV": -0.046, "conduction_edge": {"shift_eV": 0.057, "weight_kept_percent": 96, "on_the_dopant_percent": 0.3}, "valence_edge": {"shift_eV": 0.103, "weight_kept_percent": 96, "on_the_dopant_percent": 2.8}, "next_valleys": [{"band": "conduction", "at": "L", "from_the_edge_when_undoped_eV": 0.272, "change_eV": 0.008}], "free_holes": {"with_the_dopant": {"fermi_level_below_the_valence_edge_eV": 0.243, "fermi_level_below_the_conduction_edge_eV": 1.609, "absorption_edge's_rise_eV": 0.387, "optical_mass_in_electron_masses": 0.43, "unscreened_plasma_energy_eV": 1.61}, "undoped_in_a_uniform_background": {"gap_change_eV": 0.0, "fermi_level_below_the_valence_edge_eV": 0.246, "absorption_edge's_rise_eV": 0.436, "optical_mass_in_electron_masses": 0.427, "unscreened_plasma_energy_eV": 1.62}, "undoped_with_rigid_bands": {"fermi_level_below_the_valence_edge_eV": 0.247, "absorption_edge's_rise_eV": 0.437, "optical_mass_in_electron_masses": 0.425, "unscreened_plasma_energy_eV": 1.62, "states_at_the_fermi_level_per_eV_cm3": 5.2e+21}}, "band_at_the_fermi_surface": {"slope_over_the_undoped_band's": 0.99, "at_each_pair_of_k_points": [0.98, 0.99, 0.99, 0.99], "with_only_the_seven_nearest_put_down_to_the_array": 0.98, "with_the_array's_own_slowing": 0.95, "weight_kept_percent": 94, "on_the_dopant_percent": 3.2, "mostly_in_its_shell": "p", "on_the_replaced_atom_when_undoped_percent": 1.1}, "scattering_potential_for_holes_eV_ang3": 35.0}, "agreement": "The methods agree on the number of free carriers. At the undoped lattice the gap narrows in HSE06, r²SCAN, TASK and LAK. Against the rigid bands', the optical mass changes by no more than 8% in HSE06, r²SCAN, TASK and LAK."}, "repeat_in_a_second_code": {"method": "This case was drawn to be run in PBEsol in both VASP and Quantum ESPRESSO 7.5 (PseudoDojo's norm-conserving potentials, at 90 Ry), on the same structure and k-points. That tests the programs and potentials, and not the functional or our unfolding, since both take VASP's weights. Nor are these strains predictions, as the atoms aren't at rest in PBEsol.", "gap_change_eV": {"VASP": -0.023, "Quantum ESPRESSO": -0.021, "difference_percent": 9}, "valence_band's_slope_over_the_undoped_one's": {"VASP": 0.991, "Quantum ESPRESSO": 0.991, "difference_percent": 0}, "scattering_potential_for_holes_eV_ang3": {"VASP": 34, "Quantum ESPRESSO": 34, "difference_percent": 0}, "linear_strain_over_the_dopants'_density_ang3": {"VASP": -0.72, "Quantum ESPRESSO": -0.72, "difference_percent": 0}}, "run_times": ["PBEsol bands of the doped cell in Quantum ESPRESSO (54 atoms): 2,655 s on 32 vCPUs (AMD EPYC).", "PBEsol bands of the undoped cell in Quantum ESPRESSO (54 atoms): 2,302 s on 32 vCPUs (AMD EPYC)."]}